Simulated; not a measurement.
{"formula": "BaSrAuN", "space_group": "Cmcm", "property": "band gap", "method": {"name": "HSE06, without phonons or spin–orbit coupling, but for the values that name the coupling", "program": "dft"}, "notes": ["HSE06's band edges were sought on its k-mesh, at points where the ground state's bands lie at or near their edges, and where its own levels pointed to a narrower gap. So a place that symmetry doesn't fix is usually taken from those bands, and is only rough.", "The change that spin–orbit coupling makes to the gap is from HSE06 made self-consistent with it.", "In our tests on 16 gaps under 4 eV, HSE06 with the coupling was 0.2 eV narrower than measured on average, and it can be 1 eV narrower in an ionic crystal.", "Coordinates of k are in the reciprocal axes of the conventional cell.", "The remaining notes are on the crystal's structure and ground state.", "The ground state's two gaps alone don't show whether spin–orbit coupling has inverted the bands."], "caution": "Some of these results are doubtful; see the notes after them.", "values": {"band_gap_eV": 0.08, "gap_type": "direct", "valence_top_at": "near k = (0.5, 0.01, 0)", "conduction_bottom_at": "near k = (0.5, 0.01, 0)", "least_direct_gap_eV": 0.08, "band_gap_with_spin_orbit_eV": 0.15, "gap_type_with_spin_orbit": "indirect, but nearly direct", "least_direct_gap_with_spin_orbit_eV": 0.17}, "structure": {"cell": {"a": 3.85, "b": 19.541, "c": 5.303}, "sites": [["Ba", "4c", 0, 0.1005, 0.25], ["Sr", "4c", 0, 0.2846, 0.25], ["Au", "4c", 0, 0.457, 0.25], ["N", "4c", 0, 0.6966, 0.25]], "relaxed_in": "r²SCAN+rVV10", "starting_structure": "a calculated one, made by putting other elements into a structure from the Materials Project or the Crystallography Open Database and relaxing it with the learned potential PET-OMat"}, "ground_state": {"method": "r²SCAN+rVV10", "program": "dft", "energy_above_hull_meV_per_atom": 0, "band_gap_eV": 0.15, "band_gap_with_spin_orbit_eV": 0.16, "magnetic_order": "none"}, "notes_on_the_results": {"notes": ["In so narrow a gap the coupling may have inverted the bands, which this calculation doesn't check."], "on_the_method": {"known_error": "In our tests on 27 semiconductors to which it gave under 1 eV, HSE06 missed the measured gap by 0.2 eV on average."}}, "run_times": {"this_property": ["HSE06 single point with band energies, 12 runs (8 atoms): from 15 s (60 k-points, bands at 5 k-points) to 68 s (100 k-points, bands at 13 k-points) on 16 vCPUs, summing to 6.1 min.", "HSE06+SOC single point with band energies, 4 runs (8 atoms, 60 k-points): from 2.5 min (bands at 13 k-points) to 3.2 min (bands at 14 k-points) on 16 vCPUs (AMD EPYC), summing to 12 min.", "Together these used 4.7 vCPU-hours."]}}